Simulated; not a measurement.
{"formula": "LuPa2O6", "space_group": "Immm", "property": "relaxed structure and formation energy", "method": {"name": "r²SCAN", "program": "dft", "known_error": "On compounds of Pa to Cm in our tests, with or without rVV10, it missed over 50 measured formation enthalpies by 0.07 to 0.08 eV per atom and 147 volumes by 2.2% on average. Its competing phases and elements may have used any of our builds. Put on one zero, their energies agreed within 0.13 meV per atom in nine of ten, but about one magnetic run in fifty ended in another state."}, "notes": ["A learned potential took the relaxation's first steps, and DFT finished it. No distortion of lower symmetry was looked for, except any that an order of spins or orbitals brings, so the crystal may be unstable against one.", "The values with spin–orbit coupling rest on a further run, with no atom moved and the spins started along c. All the others leave it out. With Pa to Cm we haven't tested the coupling's effect on the formation energy against measurement, and it can differ much between functionals and between programs.", "The hull is built from a list of measured and predicted phases of these elements, in the same method. Most of those were relaxed by a learned potential and then loosely by DFT, which in a few left the potential's cell as it was.", "In our tests the cohesive energies of Th to Cm missed by up to 1 eV per atom.", "The states at the Fermi level are averaged over about 0.1 eV.", "A label such as O1 counts that element's sites, in the structure's order.", "The formation energy is relative to hcp Lu (ferromagnetic in r²SCAN, unlike the real metal; the moments lower that metal by about 25 meV per Lu atom), tetragonal Pa and O₂ molecules.", "Our list of phases has no other structure of this formula, so none was compared.", "Few compounds of Pa have been made, so a missing competing phase is likelier than usual.", "A partly filled 5f shell has several states in r²SCAN, and a calculation can end in one that is up to 0.1 eV per atom above the lowest, with another gap and another ranking of the magnetic orders.", "The moments on protactinium are the spins alone, without the orbital moment, which opposes the spin and is usually as large or larger. The real moments on protactinium, and their order, may be quite different, or they may vanish.", "Protactinium has no stable isotope, so this crystal is radioactive.", "r²SCAN can give a metal moments that are too large, or that the real one lacks, and can choose the wrong order."], "caution": "Some of these results are doubtful; see the notes after them.", "values": {"formation_energy_eV_per_atom": -3.94, "energy_above_hull_meV_per_atom": 0, "cohesive_energy_eV_per_atom": 7.73, "band_gap_eV": 0.0, "states_at_fermi_level_per_eV_per_atom": 0.33, "unenhanced_sommerfeld_coefficient_mJ_per_K2_per_mol_of_atoms": 0.79, "density_g_per_cm3": 10.44, "volume_Å3_per_atom": 12.95, "magnetic_order": "ferromagnetic", "kind_of_order_is_decided_in_this_method": true, "net_moment_μB_per_formula_unit": 1.0, "formation_energy_with_spin_orbit_eV_per_atom": -3.955, "band_gap_with_spin_orbit_eV": 0.0, "states_at_fermi_level_with_spin_orbit_per_eV_per_atom": 0.6, "dimensions_of_bonding": 3, "is_polar": false, "nearest_neighbours_Å": {"Pa–O": 2.29, "Lu–O": 2.33}, "neighbours": {"Lu": "8 O (4 at 2.33 and 4 at 2.34 Å) [LuO₈ cube]", "Pa": "8 O (2 at 2.29, 2 at 2.33 and 4 at 2.34 Å) [PaO₈ cube]", "O1": "2 Pa at 2.29 Å and 2 Lu at 2.34 Å", "O2": "3 Pa (1 at 2.33 and 2 at 2.34 Å) and 1 Lu at 2.33 Å"}, "shortest_distances_of_other_pairs_Å": {"Pa–Pa": 3.72, "Lu–Pa": 3.79, "Lu–Lu": 3.83}, "lowest_mixture_of_other_formulas": [{"formula": "Lu2Pa3O10", "space_group": "C2/m", "share_of_atoms": 0.556, "formation_energy_eV_per_atom": -3.956, "structure_is_by_analogy": true}, {"formula": "LuPa3O8", "space_group": "Pm-3m", "share_of_atoms": 0.444, "formation_energy_eV_per_atom": -3.918, "structure_is_by_analogy": true}], "energy_above_that_mixture_meV_per_atom": -1}, "structure": {"cell": {"a": 3.829, "b": 5.369, "c": 11.34}, "sites": [["Lu", "2a", 0, 0, 0], ["Pa", "4i", 0, 0, 0.336], ["O", "4h", 0, 0.2481, 0.5], ["O", "8l", 0, 0.2508, 0.168]], "relaxed_in": "r²SCAN", "before_relaxation": {"source": "a calculated one, made by putting other elements into a structure from the Materials Project or the Crystallography Open Database and relaxing it with the learned potential PET-OMat", "space_group": "Immm", "cell": {"a": 3.827, "b": 5.369, "c": 11.392}, "sites": [["Lu", "2a", 0, 0, 0], ["Pa", "4i", 0, 0, 0.3363], ["O", "4h", 0, 0.2481, 0.5], ["O", "8l", 0, 0.2506, 0.1672]]}}, "notes_on_the_results": {"notes": ["Through its 8 O, Lu shares edges with 2 Lu and 10 Pa. Through its 8 O, Pa shares edges with 5 Lu and 7 Pa.", "The relaxed crystal is itself among the listed phases, one built by analogy.", "r²SCAN puts the filled 5f levels of protactinium too high and the empty ones too low, which can close a gap, and then makes its magnetic order unreliable. Such salts are usually insulators, so the real crystal may well have a gap.", "Spin–orbit coupling's change in the states at the Fermi level is so large that it may come from a sharp peak in the density of states, and is then unreliable."]}, "run_times": {"relaxation_and_ground_state": ["r²SCAN single point, 6 runs: from 10 s (9 atoms, 240 k-points, spin-polarised, light settings) to 35 s (18 atoms, 120 k-points, spin-polarised, light settings) on 4 vCPUs (Intel Xeon), summing to 2.1 min.", "r²SCAN single point, 9 runs (spin-polarised): from 10 s (18 atoms, 144 k-points, light settings) to 38 s (18 atoms, 480 k-points) on 16 vCPUs, summing to 2.8 min.", "r²SCAN relaxation (9 atoms, 320 k-points, spin-polarised, 6 steps): 91 s on 4 vCPUs (Intel Xeon Platinum 8375C).", "r²SCAN relaxation (18 atoms, 480 k-points, spin-polarised, 4 steps): 65 s on 16 vCPUs (Intel Xeon).", "r²SCAN single point (18 atoms, 144 k-points, spin-polarised, light settings): 1.9 min on 16 vCPUs (Intel Xeon).", "r²SCAN single point with band energies (9 atoms, 960 k-points, bands at 307 k-points, spin-polarised): 23 s on 16 vCPUs (AMD EPYC).", "r²SCAN single point with band energies, 2 runs (9 atoms, 960 k-points, spin-polarised): 52 s (bands at 15 k-points) and 53 s (bands at 11 k-points) on 4 vCPUs (Intel Xeon).", "r²SCAN single point with density of states (9 atoms, 243 k-points, 1,944-point k-mesh for the density of states, spin-polarised): 18 s on 16 vCPUs (Intel Xeon).", "r²SCAN+SOC single point with density of states (9 atoms, 243 k-points, 1,944-point k-mesh for the density of states): 5 s on one H100 GPU.", "Together these used 2.1 vCPU-hours and 5 s of an H100."]}}